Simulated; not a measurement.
{"formula": "FeAsO4", "space_group": "P-1", "property": "phonon spectrum", "method": {"name": "harmonic phonons by finite displacements in r²SCAN+U", "program": "The DFT code for the forces and phonopy 4.13 for the interpolation, with our own scripts for the force constants and sums", "known_error": "In our tests of r²SCAN on magnetic insulators, mostly with a U, the highest optical frequency at Γ, without any longitudinal shift, was typically 1% from the measured one and at worst 35% (17 crystals), and the entropy, which lacks the spins' part, up to 22% too low (4)."}, "notes": ["The force constants are from frozen waves at 8 distinct wavevectors, on a superlattice that is at least 10 Å across.", "The LO–TO splitting is from Born charges and ε∞ found by perturbation theory with PBEsol+U, on the crystal as relaxed in PBEsol+U, with a U of 3.5 eV on Fe, so the longitudinal modes and the highest frequency are less sure than the rest.", "The optical frequencies at Γ are without the shift of the longitudinal modes.", "The sums over the modes are given whether or not the crystal survives to each temperature, and leave out anharmonicity, thermal expansion and the spins' part.", "An instability between the calculated wavevectors could be missed, as could a weak one to a uniform strain.", "The Debye temperature is that of a Debye spectrum with the same mean frequency, and can lie far from the usual one, which rests on the sound waves.", "Wavevectors q are in the reciprocal axes of the conventional cell.", "The remaining notes are on the crystal's structure and ground state.", "In our tests on oxides, the gap in r²SCAN with a U missed measured ones by 0.5 eV on average, and was about as often too wide as too narrow.", "r²SCAN+U can choose the wrong magnetic order, or give one to a crystal that really has none."], "caution": "Some of these results are doubtful; see the notes after them.", "structure": {"cell": {"a": 5.308, "b": 5.394, "c": 6.503, "alpha": 72.18, "beta": 86.59, "gamma": 68.7}, "sites": [["Fe", "2i", 0.2066, 0.2616, 0.2009], ["As", "2i", 0.167, 0.1323, 0.725], ["O", "2i", 0.0834, 0.3593, 0.8774], ["O", "2i", 0.1087, 0.9446, 0.293], ["O", "2i", 0.2594, 0.2873, 0.4846], ["O", "2i", 0.4223, 0.844, 0.865]], "relaxed_in": "r²SCAN+U (U = 2.5 eV on Fe)", "starting_structure": "a guess, made by putting other elements into another crystal's structure, and relaxing or resizing it with learned potentials"}, "values": {"has_imaginary_modes": false, "highest_frequency_cm-1": 965, "optical_frequencies_at_gamma_cm-1": [96, 102, 143, 165, 180, 184, 189, 201, 227, 249, 257, 272, 290, 306, 339, 343, 389, 396, 403, 456, 466, 479, 490, 521, 539, 707, 786, 817, 819, 838, 874, 890, 898], "highest_longitudinal_frequency_at_gamma_cm-1": 965, "frequencies_at_zone_boundary_cm-1": {"q = (0, 1/2, 0)": [34, 96, 103, 113, 136, 141, 158, 171, 184, 194, 205, 233, 237, 249, 280, 296, 307, 334, 352, 364, 403, 422, 455, 468, 473, 489, 540, 558, 751, 803, 813, 821, 837, 874, 896, 945], "q = (1/2, 0, 0)": [45, 72, 107, 117, 138, 147, 149, 165, 174, 195, 227, 230, 239, 254, 280, 281, 299, 337, 359, 366, 400, 401, 438, 487, 491, 510, 539, 546, 712, 791, 821, 838, 881, 888, 914, 919], "q = (1/2, 1/2, 0)": [51, 75, 102, 110, 116, 149, 170, 172, 177, 180, 196, 200, 234, 258, 260, 293, 301, 318, 378, 385, 390, 417, 470, 478, 483, 497, 527, 545, 714, 788, 824, 839, 863, 878, 904, 945], "q = (0, 0, 1/2)": [61, 63, 69, 99, 129, 152, 153, 167, 185, 193, 215, 234, 251, 263, 281, 286, 317, 335, 354, 370, 398, 407, 464, 475, 487, 487, 535, 570, 737, 786, 818, 820, 838, 885, 890, 954], "q = (0, 1/2, 1/2)": [75, 83, 107, 117, 133, 153, 174, 180, 190, 198, 220, 233, 236, 247, 285, 287, 303, 312, 340, 356, 419, 445, 446, 462, 475, 493, 528, 559, 719, 817, 818, 836, 848, 882, 908, 925], "q = (1/2, 0, 1/2)": [82, 94, 112, 123, 132, 151, 155, 162, 174, 189, 220, 233, 251, 263, 271, 289, 313, 330, 342, 343, 390, 420, 460, 472, 496, 506, 534, 555, 712, 794, 820, 835, 873, 891, 910, 936], "q = (1/2, 1/2, 1/2)": [93, 106, 109, 114, 139, 152, 154, 174, 176, 180, 211, 224, 232, 239, 273, 283, 299, 326, 347, 361, 410, 427, 462, 481, 494, 496, 524, 549, 715, 789, 823, 838, 868, 882, 911, 937]}, "dispersion_cm-1": {"(ζ, 0, 0)": {"ζ = 0": [0, 0, 0, 96, 102, 143, 165, 180, 184, 197, 204, 227, 249, 264, 272, 298, 306, 339, 346, 390, 396, 403, 456, 479, 482, 516, 529, 539, 713, 786, 819, 838, 873, 890, 897, 924], "ζ = 1/4*": [34, 45, 75, 105, 124, 139, 159, 166, 193, 205, 212, 223, 237, 265, 281, 288, 300, 336, 353, 383, 394, 402, 446, 484, 487, 513, 529, 547, 712, 788, 820, 838, 877, 889, 905, 923], "ζ = 1/2": [45, 72, 107, 117, 138, 147, 149, 165, 174, 195, 227, 230, 239, 254, 280, 281, 299, 337, 359, 366, 400, 401, 438, 487, 491, 510, 539, 546, 712, 791, 821, 838, 881, 888, 914, 919]}, "(0, ζ, 0)": {"ζ = 0": [0, 0, 0, 96, 102, 143, 165, 181, 184, 201, 203, 227, 249, 257, 280, 290, 306, 339, 352, 396, 399, 403, 456, 470, 479, 491, 539, 554, 755, 786, 819, 819, 838, 875, 890, 942], "ζ = 1/4*": [19, 59, 84, 106, 119, 144, 158, 168, 194, 198, 210, 226, 233, 264, 279, 286, 310, 334, 352, 380, 398, 416, 455, 466, 477, 495, 535, 558, 752, 795, 816, 820, 838, 875, 893, 944], "ζ = 1/2": [34, 96, 103, 113, 136, 141, 158, 171, 184, 194, 205, 233, 237, 249, 280, 296, 307, 334, 352, 364, 403, 422, 455, 468, 473, 489, 540, 558, 751, 803, 813, 821, 837, 874, 896, 945]}, "(0, 0, ζ)": {"ζ = 0": [0, 0, 0, 96, 102, 143, 165, 180, 184, 189, 220, 227, 249, 257, 286, 306, 306, 339, 346, 396, 403, 409, 456, 474, 479, 490, 539, 562, 733, 786, 817, 819, 838, 883, 890, 949], "ζ = 1/4*": [32, 44, 70, 99, 106, 138, 166, 177, 184, 198, 209, 225, 249, 272, 280, 288, 320, 336, 347, 386, 401, 404, 461, 477, 480, 490, 536, 567, 735, 786, 817, 819, 838, 884, 890, 951], "ζ = 1/2": [61, 63, 69, 99, 129, 152, 153, 167, 185, 193, 215, 234, 251, 263, 281, 286, 317, 335, 354, 370, 398, 407, 464, 475, 487, 487, 535, 570, 737, 786, 818, 820, 838, 885, 890, 954]}}, "density_of_states": {"bin_width_cm-1": 50, "percent_of_modes": [1, 5, 10, 11, 9, 9, 6, 5, 5, 9, 5, 2, 0, 0, 3, 2, 7, 6, 4, 0]}, "mean_frequency_cm-1": 410, "mean_frequency_by_element_cm-1": {"Fe": 264, "As": 325, "O": 467}, "debye_temperature_of_the_mean_frequency_K": 786, "widest_gap_cm-1": 124, "branch_groups": [{"branches": 28, "range_cm-1": [0, 583], "kinetic_energy_percent": {"O": 61, "Fe": 21, "As": 18}}, {"branches": 8, "range_cm-1": [707, 965], "kinetic_energy_percent": {"O": 88, "As": 12}}], "zero_point_energy_meV_per_atom": 76.2, "vibrational_free_energy_meV_per_atom": {"50 K": 76, "100 K": 74, "200 K": 66, "298 K": 50, "600 K": -33, "1000 K": -196}, "vibrational_entropy_J_per_K_mol_atoms": {"50 K": 1.4, "100 K": 4.8, "200 K": 12.2, "298 K": 18.6, "600 K": 32.9, "1000 K": 44.8}, "isochoric_heat_capacity_J_per_K_mol_atoms": {"50 K": 2.8, "100 K": 7.5, "200 K": 14.1, "298 K": 17.9, "600 K": 22.5, "1000 K": 24.0}, "isochoric_specific_heat_at_298_K_J_per_g_K": 0.55, "mean_on_site_force_constant_N_per_m": {"Fe": 301, "As": 759, "O": 276}, "rms_displacement_along_one_axis_at_298_K_Å": null, "rms_displacement_along_one_axis_at_0_K_Å": null, "rms_displacement_by_axis_at_298_K_Å": null}, "measured": ["Measured on FeAsO4 (phase not stated): heat capacity 117.05 J/(mol K) (298 K).", "Measured on FeAsO4 (phase not stated): heat capacity 117.05 J/(mol K), or 19.508 J/(K·mol of atoms) (298 K).", "Measured on FeAsO4 (phase not stated): standard entropy 161.54 J/(mol K) (298 K)."], "ground_state": {"method": "r²SCAN+U", "program": "dft", "energy_above_hull_meV_per_atom": 0, "magnetic_order": "antiferromagnetic"}, "notes_on_the_results": {"notes": ["No mode is imaginary at the wavevectors that were calculated. Between them the interpolation dips to 17i cm⁻¹ in a few modes, which is probably its own error.", "The zone's boundary is listed only where a wave doubles the cell. The softest mode there has 41% of its kinetic energy on As, 33% on O and 25% on Fe. O moves furthest.", "The displacements are unsettled and may be far off, and the sums at 50 to 200 K are less sure than the rest, since they rest on the longest waves, which the interpolation makes too soft.", "The forces are those of its calculated antiferromagnetic order at 0 K.", "The dispersion's lines are in the reciprocal axes of the conventional cell, and run from Γ up to the wave that doubles the primitive cell. A point with * is interpolated, which is least sure for the lowest branches, and can make a real mode imaginary. At ζ = 0 the longitudinal modes have their shift for that direction. Here the interpolation may well make the lowest modes too soft."]}, "run_times": {"this_property": ["r²SCAN+U single point, 163 runs (spin-polarised): from 16 s (24 atoms, 64 k-points) to 2.1 min (48 atoms, 32 k-points) on 16 vCPUs, summing to 2.0 h.", "PBEsol+U single point, 2 runs (24 atoms, spin-polarised): 10 s (36 k-points) and 22 s (120 k-points) on 16 vCPUs (Intel Xeon).", "PBEsol+U relaxation (24 atoms, 36 k-points, spin-polarised, 6 steps): 13 s on 16 vCPUs (Intel Xeon).", "PBEsol+U single point with band energies, 3 runs (24 atoms, 120 k-points, spin-polarised): from 28 s (bands at 15 k-points) to 2.5 min (bands at 139 k-points) on 16 vCPUs (Intel Xeon), summing to 3.5 min.", "PBEsol+U DFPT permittivity and Born charges with their ground state (24 atoms, 48 k-points, further k-points of its own for the field's response, spin-polarised): 1.8 min on 16 vCPUs (Intel Xeon).", "phonopy, phonon spectrum and thermal properties from given force constants (12 atoms): 6 s on 4 vCPUs (AMD EPYC).", "phonopy, phonon density of states from given force constants (12 atoms): 4 s on 4 vCPUs (AMD EPYC).", "phonopy, phonon dispersion from given force constants (12 atoms): 1 s on 4 vCPUs (AMD EPYC).", "Together these used 34 vCPU-hours."]}}